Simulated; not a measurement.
{"molecule": "YBr", "what": "The cross section and rate for the ionisation of yttrium monobromide by electrons, with its polarisability, in the gas", "formula": "BrY", "about": "Each species is calculated as one molecule in vacuum, in its lowest form found. Molecules are chosen to fill series, and some have never been made.", "series": ["The ions of MBr, in the gas", "The ions of YX, in the gas", "The ions of YBrₙ, in the gas"], "method": {"structure": "The lowest form found of the neutral, a singlet, from starts that the learned potential OrbMol-v2 proposed. It was relaxed in ωB97X-D3(BJ), in PySCF.", "cross_section": "The binary-encounter-Bethe (BEB) model of Kim and Rudd (Phys. Rev. A 50, 3954), a formula with no fitted constant, on the binding and kinetic energies of Hartree–Fock orbitals from PySCF 2.15.1. Those are in def2-TZVP. The level with the largest share (99%) of the orbital that ωB97X-D3(BJ)'s ion lacks is moved to ωB97M-V's vertical ionisation energy, as is any that lies above that, and the others keep Hartree–Fock's energies, which are often too deep. The rates depend strongly on those levels, so they're rougher than the peak. It's the total over all the ions that a collision gives, but leaves out excitation followed by autoionisation. Orbitals of like energies are listed together. Atoms beyond Ne have that basis uncontracted, and SBKJC core potentials, after Huo and Kim (Chem. Phys. Lett. 319, 576). Ionisation from those cores is left out.", "on_G₀W₀'s_levels": "The same sum, on ωB97X-D3(BJ)'s orbitals in that basis, with their binding energies from PySCF's G₀W₀ (density-fitted, by analytic continuation), and with no level moved. Each estimates a band of the photoelectron spectrum, without spin–orbit coupling, though beyond about 20 eV a real band often breaks up into satellites. Levels that DFT puts deeper than 40 eV only keep DFT's energies, and are marked so. A level's make-up is Löwdin's, in the free atoms' orbitals.", "dipole_and_polarisability": "ωB97M-V without its VV10 term, in PySCF, with all electrons in x2c-TZVPPall and diffuse functions. The polarisability is the electronic part alone, from the dipole in small static fields."}, "checks_against_measurements": ["On 1 measured peak cross section of a transition metal's compound, BEB on Hartree–Fock's levels is off by 0.30 Å² (2.0%), but that is too few to judge. BEB on G₀W₀'s levels is off by 9.7%.", "The rates, and the cross sections away from the peak, aren't checked.", "On 23 measured first photoelectron bands of transition metals' compounds (mostly closed shells), G₀W₀ is off by a mean of 0.25 eV (2.6%) and at most 0.7 eV, which passes the limit of 5% that was set beforehand. Their deeper levels aren't checked.", "On 16 measured polarisabilities (of hydrides, halides, three metallocenes and OsO4), ωB97M-V is off by a mean of 0.31 Å³ (3.6%), which passes the limit of 6% that was set beforehand, as do its trends. It had no case like this one, so this counts as unchecked."], "vertical_ionisation_energy_eV": {"ωB97M-V": 6.58, "PBE0-D3(BJ)": 6.35, "r²SCAN-D4": 6.15, "B2GP-PLYP-D3(BJ)": 6.49, "CCSD(T)": 6.64}, "Hartree–Fock_orbitals_[binding_eV,kinetic_eV,electrons]": [[6.1, 9.4, 2, "moved to the ionisation energy"], [11.3, 17.0, 4], [12.2, 20.2, 2], [27.2, 14.6, 2], [37.4, 36.5, 6], [62.9, 24.6, 2]], "BEB_cross_section_Å²": {"8 eV": 1.0, "10 eV": 2.25, "12 eV": 3.36, "15 eV": 5.37, "20 eV": 7.63, "30 eV": 9.59, "50 eV": 10.3, "70 eV": 9.89, "100 eV": 8.95, "200 eV": 6.48, "500 eV": 3.58, "1000 eV": 2.12}, "its_peak": {"eV": 48, "Å²": 10.3}, "BEB_rate_coefficient_for_Maxwellian_electrons_m³_per_s": {"kT = 2 eV": {"value": 2.4e-15, "with_the_methods'_highest_and_lowest_ionisation_energies": [2.3e-15, 3.3e-15]}, "kT = 3 eV": {"value": 1e-14, "with_the_methods'_highest_and_lowest_ionisation_energies": [9.8e-15, 1.3e-14]}, "kT = 5 eV": {"value": 3.7e-14, "with_the_methods'_highest_and_lowest_ionisation_energies": [3.6e-14, 4.3e-14]}, "kT = 10 eV": {"value": 1.2e-13, "with_the_methods'_highest_and_lowest_ionisation_energies": [1.2e-13, 1.3e-13]}}, "on_G₀W₀'s_levels": {"G₀W₀_levels_[binding_eV,kinetic_eV,electrons,make-up]": [[6.4, 11.1, 2, "81% Y 5s"], [10.8, 17.3, 4, "91% Br 4p"], [11.5, 20.5, 2, "87% Br 4p"], [23.2, 14.7, 2, "90% Br 4s"], [34.2, 36.4, 6, "99% Y 4p"], [55.7, 24.7, 2, "99% Y 4s", "DFT's"]], "BEB_cross_section_Å²": {"8 eV": 1.07, "10 eV": 2.29, "12 eV": 3.63, "15 eV": 5.78, "20 eV": 8.13, "30 eV": 10.2, "50 eV": 11.1, "70 eV": 10.6, "100 eV": 9.63, "200 eV": 6.96, "500 eV": 3.83, "1000 eV": 2.26}, "its_peak": {"eV": 48, "Å²": 11.1}, "BEB_rate_coefficient_for_Maxwellian_electrons_m³_per_s": {"kT = 2 eV": 2.6e-15, "kT = 3 eV": 1.1e-14, "kT = 5 eV": 4e-14, "kT = 10 eV": 1.3e-13}, "agreement": "Its first level, at 6.45 eV, is 2% below ωB97M-V's vertical ionisation energy. Its peak is 7% above that on Hartree–Fock's levels, and its rate at kT = 3 eV is 7% above theirs."}, "in_ωB97M-V": {"dipole_moment_D": 2.86, "mean_polarisability_Å³": 20.4}, "atoms_in_ωB97X-D3(BJ)_Å": "Y 0.000 0.000 0.000; Br -2.079 0.537 1.329", "run_times": ["ωB97X-D3(BJ) relaxations of a neutral species, with its vibrations, and its single points in four functionals and with spin–orbit coupling, and its ions at that structure, its Hartree–Fock orbitals and its dipole in small fields, in PySCF (2 atoms): 182 s on 4 vCPUs (AMD EPYC).", "ωB97X-D3(BJ) single points of a neutral and its cation, with the neutral's Hartree–Fock orbitals and G0W0 levels, in PySCF (2 atoms): 22 s on 4 vCPUs (AMD EPYC)."]}